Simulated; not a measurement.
{"material": "amorphous Hf₈₂Al₁₈ oxide", "nominal_atomic_percent": {"Al": 6.19, "Hf": 28.18, "O": 65.64}, "how_its_cells_were_made": "The learned potential PET-MAD-S 1.6 cooled 6 melts of about 99 atoms (starting temperature 4100 to 4500 K) at 91 to 99 K/ps, with its pressure corrected to DFT's, to 45% of their starting temperature, and then to 300 K in a few ps. VASP, in r²SCAN+rVV10 without spin, then relaxed each glass's atoms and volume at 0 K. Springs kept the hot anions from pairing. So fast a quench leaves more disorder than a real glass has, and the composition may really crystallise or unmix.", "cell": "Number 6 of 6. One cell's values scatter about the glass's.", "atoms_in_the_cell": {"Al": 6, "Hf": 28, "O": 65}, "structure": {"method": "A learned potential's quench, last relaxed in r²SCAN+rVV10 by our DFT code.", "cubic_cell_side_angstrom": 10.473, "positions_angstrom": {"Al": [[2.82, 6.46, 5.02], [7.57, 8.32, 6.43], [2.51, 10.2, 2.19], [3.18, 3.21, 3.68], [5.44, 1.13, 4.5], [8.03, 5.64, 1.16]], "Hf": [[5.86, 4.81, 9.21], [8.72, 4.3, 7.29], [10.18, 9.5, 7.56], [4.76, 0.08, 0.46], [5.06, 7.39, 0.78], [2.09, 5.05, 8.65], [10.11, 7.42, 4.42], [2.1, 6.07, 2.16], [10.18, 3.41, 1.28], [2.27, 9.89, 5.81], [6.06, 3.17, 1.73], [1.29, 2.03, 7.66], [5.43, 4.17, 5.85], [0.15, 1.18, 3.96], [4.67, 8.68, 3.97], [4.77, 1.38, 7.89], [7.64, 1.5, 9.82], [2.14, 8.24, 9.58], [7.17, 6.74, 3.93], [8.03, 1.23, 6.52], [7.34, 8.82, 9.38], [7.7, 9.89, 2.28], [10.44, 0.19, 0.3], [8.17, 3.59, 3.99], [4.86, 7.21, 7.24], [9.65, 6.57, 9.4], [2.8, 2.8, 0.5], [0.82, 4.18, 5.28]], "O": [[9.6, 5.14, 0.45], [10.39, 5.34, 7.92], [9.55, 0.36, 2.4], [6.28, 9.06, 0.73], [8.8, 1.65, 4.7], [7.98, 2.55, 8.14], [6.23, 10.17, 3.63], [6.49, 2.31, 3.53], [4.03, 9.25, 2.05], [1.09, 1.74, 1.25], [1.75, 2.41, 4.4], [3.73, 4.43, 9.78], [1.1, 6.22, 5.38], [6.06, 0.99, 6.24], [3.12, 6.78, 8.22], [0.55, 0.62, 6.15], [6.26, 8.67, 7.62], [8.42, 0.09, 8.34], [8.01, 3.64, 1.84], [7.93, 5.14, 8.95], [5.6, 6.91, 9.35], [10.16, 2.89, 6.77], [10.46, 8.66, 9.53], [2.07, 3.91, 6.9], [6.45, 1.15, 1.21], [1.17, 6.41, 9.88], [6.21, 5.37, 0.91], [1.59, 10.17, 3.69], [8.43, 7.04, 5.53], [3.78, 1.5, 9.69], [8.51, 9.77, 6.04], [1.65, 9.58, 0.78], [1.57, 4.28, 1.38], [3.99, 0.0, 4.71], [3.42, 8.14, 5.75], [4.4, 2.71, 4.85], [2.43, 4.81, 3.93], [8.69, 7.91, 7.97], [0.44, 8.71, 5.62], [6.13, 5.6, 7.24], [0.46, 0.64, 8.84], [5.84, 7.47, 2.68], [8.48, 8.38, 3.28], [10.16, 3.22, 3.31], [9.36, 4.74, 5.27], [3.16, 6.96, 0.74], [6.39, 4.9, 4.16], [3.5, 1.16, 1.73], [8.42, 10.09, 0.25], [3.3, 7.14, 3.47], [1.8, 9.12, 7.74], [8.11, 7.25, 0.17], [5.1, 3.29, 7.72], [4.11, 5.69, 5.88], [1.44, 3.17, 9.38], [4.05, 3.56, 2.13], [6.01, 0.3, 9.16], [3.01, 0.99, 7.06], [6.03, 7.85, 5.35], [7.35, 3.36, 5.94], [8.54, 5.76, 2.9], [6.28, 3.05, 10.15], [0.57, 7.06, 2.68], [9.38, 2.05, 0.07], [4.02, 9.0, 9.86]]}}, "density": {"method": "The volume that VASP's r²SCAN+rVV10 gave after the learned potential's quench.", "known_error": "It was 4% from the measured density (root mean square) in 45 oxide glasses and dense films.", "g_per_cm3": 8.96}, "thermal_conductivity": {"method": "Calculated by the harmonic theory of Allen and Feldman, in r²SCAN+rVV10 without spin, by our plane-wave PAW DFT code. That relaxed the cell's atoms again at its volume, to 0.003 eV/Å, and found its force constants by perturbation theory, at 500 eV and Γ. They were interpolated to 4×4×4 wavevectors, with the long-ranged forces of the Born charges. A mode's diffusivity sums its couplings to the others by the heat flux, and we gave that sum's delta function a Gaussian's standard deviation of 1.2 meV, which is four spacings of the lower half of the modes. The modes have Bose–Einstein statistics, and the structure is frozen at every temperature. Anharmonicity, the long free paths of sound waves, any electrons' heat and a film's interfaces are left out.", "known_error": "It usually reads low, and it failed its check on films. For about 55 bulk oxide glasses at room temperature, it gave a median 0.8 of the measured value, and 0.65 to 1.1 for eight in ten. About a quarter of those were measured as diffusivities, which we multiplied by our own heat capacities. For 19 oxide and nitride films the median was 0.8 too, but that range was 0.5 to 1.6, and it predicted the changes between one laboratory's films no better than assuming none. In–Zn and In–Ga–Zn oxides read 0.45 to 0.75, and no oxide of Hf or Zr could be checked. Other temperatures are nearly unchecked, and the cold values can be much lower still, as Si₃N₄'s was at 100 K.", "at_300_k_w_per_m_k": 0.899, "along_x_y_and_z_at_300_k_w_per_m_k": [0.945, 0.88, 0.872], "by_temperature_w_per_m_k": {"100 K": 0.404, "150 K": 0.577, "200 K": 0.717, "250 K": 0.822, "300 K": 0.899, "400 K": 0.997, "500 K": 1.05, "600 K": 1.09}}, "dielectric_response": {"method": "Perturbation theory in r²SCAN+rVV10 by our DFT code, on a shifted 2×2×2 mesh, with the ions' part from the harmonic modes at Γ. One soft mode can dominate that part in a cell.", "known_error": "These weren't themselves checked against measurements. In 356 oxide cells both constants were a median 2% above those of a method in VASP, whose static constant erred by about 25% against measured oxides. That one was 1.6 to 1.8 times too high for five of nine films with much La or Zr, and only 0.4 to 0.6 of the four highest measured constants, those of Nb₂O₅, SrTa₂O₆, LaLuO₃ and a bismuth borate.", "electronic_dielectric_constant": 4.29, "static_dielectric_constant": 19.9, "mean_born_charges_e": {"Al": 3.07, "Hf": 4.96, "O": -2.42}}, "run_times": ["r²SCAN+rVV10 relaxation, perturbation theory with a field and Allen–Feldman sums in our DFT code (99 atoms): 1,393 s on 16 vCPUs (AMD EPYC)."]}